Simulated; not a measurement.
{"formula": "SrLa2AlN", "space_group": "P4/mmm", "property": "orbital make-up of the electronic states", "method": {"name": "r²SCAN+rVV10, with Löwdin's projections of the states", "program": "our DFT code", "known_error": "In our tests on 61 crystals, our DFT code and VASP agreed within 0.05 eV on a centre and 1 point on a share nine times in ten, but another choice of orbitals often changes a share by 10 to 60% of itself, and typically moves a centre by 0.1 eV, or by 0.3 for an early metal's d and 0.7 for a metal's p."}, "notes": ["Our DFT code projects the states on free atoms' orbitals, made orthogonal by Löwdin's method, and our own script averages over energy, so counts and shares are approximate.", "A shell's centre is the mean energy of the middle 80% of its filled states, over all its element's atoms, and its marks are the means around their 10% and 90% points. Its count includes its share of the bonds, so a formally empty shell has one too.", "What a shell has below the lowest energy that is counted, as in the 2s bands of N, O and F, is left out, so its count can be short.", "Energies are from the Fermi level, and states are counted down to −12 eV. A shell may have gaps between its marks, so its centre is a mean and needn't be a level. Weight in a distant band can pull a mark far out, and the centre too.", "Densities of states are of both spins, and are converged to about 5%, except beside narrow peaks and in dips. Those at the Fermi level are averaged over about 0.1 eV, so beside a steep edge they take in its tail.", "The rest of the states lies in shells that aren't named, such as most elements' outer s, or in no orbital, as between the atoms. Most metals' empty p shells aren't projected on, so their neighbours' counts and shares take in part of that weight.", "The empty d shell of Sr is projected on for the shares, and not for the counts.", "The d shells of Sr and La are wide enough to take in part of the neighbours' states, so their weight in the filled states and at the Fermi level can be too high.", "The f shell of La is empty in the free atom, so its count is mixed in from other states, and its weight in the filled states and at the Fermi level depends much on the projection."], "values": {"filled_shells": {"La 5d": {"electrons_per_atom": 1.9, "centre_eV": -1.62, "lower_mark_eV": -3.9, "upper_mark_eV": -0.3}, "La 4f": {"electrons_per_atom": 0.2, "centre_eV": -1.69, "lower_mark_eV": -3.3, "upper_mark_eV": -0.3}, "Al 3p": {"electrons_per_atom": 2.6, "centre_eV": -0.74, "lower_mark_eV": -1.5, "upper_mark_eV": -0.2}, "N 2p": {"electrons_per_atom": 4.1, "centre_eV": -2.62, "lower_mark_eV": -3.6, "upper_mark_eV": -1.6}}, "states_at_the_fermi_level_per_eV_per_atom": 0.54, "mean_states_per_eV_per_atom_in_ranges_from_the_fermi_level": {"−1.5 to 0 eV": 0.77, "−0.3 to 0 eV": 0.73, "0 to 0.3 eV": 0.33, "0 to 1.5 eV": 0.56}, "shares_at_the_fermi_level_percent": {"La 5d": 45, "Al 3p": 33, "Sr 4d": 13, "La 4f": 3, "N 2p": 1, "the rest": 5}, "states_at_the_fermi_level_per_eV_per_atom_of_its_element": {"Sr 4d": 0.35, "La 5d": 0.6, "La 4f": 0.046, "Al 3p": 0.89, "N 2p": 0.03}}, "structure": {"cell": {"a": 5.091, "c": 5.18}, "sites": [["Sr", "1a", 0, 0, 0], ["La", "2e", 0, 0.5, 0.5], ["Al", "1c", 0.5, 0.5, 0], ["N", "1b", 0, 0, 0.5]], "relaxed_in": "r²SCAN+rVV10", "starting_structure": "a calculated one from the Alexandria database"}, "ground_state": {"method": "r²SCAN+rVV10", "program": "our DFT code", "energy_above_hull_meV_per_atom": 58, "magnetic_order": "none"}, "notes_on_the_results": {"notes": ["Within 1.5 eV of the Fermi level the density of states, per eV and atom and averaged over about 0.1 eV, is highest (1.30) at the upper end of that range. Within 1.5 eV of the Fermi level it is lowest (0.29) at +0.25 eV."]}, "run_times": {"this_property": ["Our DFT code, r²SCAN+rVV10 single point with density of states, 2 runs (5 atoms, 7×7×7 k-mesh, 13×13×13 k-mesh for the density of states): 39 s each on 4 vCPUs (Intel Xeon).", "Of these, the runs added for the analysis of the shells (methods run: r²SCAN+rVV10) used 2.6 vCPU-minutes.", "Of these, the runs added for the analysis of the Fermi level (methods run: r²SCAN+rVV10) used 2.6 vCPU-minutes.", "A calculation may also rest on runs that weren't added for it."]}}